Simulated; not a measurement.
{"formula": "BaAl2Si3O4N4", "space_group": "Cmc2_1", "property": "infrared spectrum", "method": {"name": "r²SCAN, from the harmonic vibrations at Γ and the Born charges", "program": "dft", "known_error": "In our tests of r²SCAN on 200 measured infrared and Raman lines of 41 crystals, half of the frequencies were within 1.6% and nine in ten within 7%, soft ones worst, but no intensity was compared with a measurement."}, "notes": ["By symmetry, the optical modes are 17A2, seen in Raman spectra alone; and 24A1 + 16B1 + 24B2, seen in both Raman and infrared spectra.", "Only a few kinds of bond are examined in naming a mode's motion, so it may also stretch others.", "The lines are at their harmonic, transverse frequencies, and a negative one is imaginary. Stability away from Γ wasn't calculated. Intensities are areas, averaged over directions and for a mole of the formula as it's written. A relative one has the largest as 100, and is null where symmetry forbids the line. Brackets give the direction of the field that is absorbed. Only the main shares of the kinetic energy are given.", "The remaining notes are on the crystal's structure and ground state.", "The gap in r²SCAN is typically 20 to 30% too narrow, by our tests."], "caution": "Some of these results are doubtful; see the notes after them.", "values": {"infrared_active_lines": 64, "strongest_line_cm-1": null, "as_calculated_for_the_unstable_structure": {"strongest_line_cm-1": 851, "its_intensity_km_per_mol": 2242, "total_intensity_km_per_mol": 12669, "highest_polar_longitudinal_frequency_cm-1": 1081, "lines": [{"frequency_cm-1": -33, "symmetry": "A2", "relative_intensity": null, "raman_active": true, "kinetic_energy": "Ba 76%, O 20%"}, {"frequency_cm-1": -26, "symmetry": "B1 (∥ a)", "relative_intensity": 5, "raman_active": true, "kinetic_energy": "Ba 49%, O 34%"}, {"frequency_cm-1": 52, "symmetry": "A1 (∥ c)", "relative_intensity": 0, "raman_active": true, "kinetic_energy": "Ba 94%"}, {"frequency_cm-1": 73, "symmetry": "B2 (∥ b)", "relative_intensity": 3, "raman_active": true, "kinetic_energy": "Ba 72%"}, {"frequency_cm-1": 106, "symmetry": "A1 (∥ c)", "relative_intensity": 3, "raman_active": true, "kinetic_energy": "Ba 67%"}, {"frequency_cm-1": 117, "symmetry": "B2 (∥ b)", "relative_intensity": 2, "raman_active": true, "kinetic_energy": "Ba 91%"}, {"frequency_cm-1": 120, "symmetry": "A2", "relative_intensity": null, "raman_active": true, "kinetic_energy": "O 58%, Ba 23%"}, {"frequency_cm-1": 121, "symmetry": "B1 (∥ a)", "relative_intensity": 0, "raman_active": true, "kinetic_energy": "N 37%, O 25%, Si 20%"}, {"frequency_cm-1": 132, "symmetry": "B2 (∥ b)", "relative_intensity": 0, "raman_active": true, "kinetic_energy": "O 51%, Al 24%, N 20%"}, {"frequency_cm-1": 151, "symmetry": "A1 (∥ c)", "relative_intensity": 1, "raman_active": true, "kinetic_energy": "O 42%, Si 23%, N 21%"}, {"frequency_cm-1": 153, "symmetry": "A2", "relative_intensity": null, "raman_active": true, "kinetic_energy": "O 64%, Al 18%"}, {"frequency_cm-1": 181, "symmetry": "B1 (∥ a)", "relative_intensity": 0, "raman_active": true, "kinetic_energy": "O 95%"}, {"frequency_cm-1": 185, "symmetry": "A2", "relative_intensity": null, "raman_active": true, "kinetic_energy": "Si 37%, N 34%, O 26%"}, {"frequency_cm-1": 200, "symmetry": "A1 (∥ c)", "relative_intensity": 0, "raman_active": true, "kinetic_energy": "O 39%, Al 24%, N 21%"}, {"frequency_cm-1": 233, "symmetry": "A1 (∥ c)", "relative_intensity": 0, "raman_active": true, "kinetic_energy": "O 37%, N 30%, Al 19%"}, {"frequency_cm-1": 247, "symmetry": "B1 (∥ a)", "relative_intensity": 1, "raman_active": true, "kinetic_energy": "O 52%, Si 21%, Al 15%"}, {"frequency_cm-1": 257, "symmetry": "B1 (∥ a)", "relative_intensity": 0, "raman_active": true, "kinetic_energy": "O 46%, Al 22%, Si 18%"}, {"frequency_cm-1": 257, "symmetry": "A2", "relative_intensity": null, "raman_active": true, "kinetic_energy": "O 64%, N 21%"}, {"frequency_cm-1": 261, "symmetry": "B2 (∥ b)", "relative_intensity": 0, "raman_active": true, "kinetic_energy": "O 64%, N 20%"}, {"frequency_cm-1": 265, "symmetry": "A2", "relative_intensity": null, "raman_active": true, "kinetic_energy": "O 35%, N 25%, Al 24%"}, {"frequency_cm-1": 282, "symmetry": "A1 (∥ c)", "relative_intensity": 4, "raman_active": true, "kinetic_energy": "Al 30%, O 28%, Si 22%"}, {"frequency_cm-1": 300, "symmetry": "B2 (∥ b)", "relative_intensity": 0, "raman_active": true, "kinetic_energy": "O 47%, Al 28%"}, {"frequency_cm-1": 308, "symmetry": "A1 (∥ c)", "relative_intensity": 3, "raman_active": true, "kinetic_energy": "O 59%, N 16%, Al 15%"}, {"frequency_cm-1": 317, "symmetry": "B2 (∥ b)", "relative_intensity": 0, "raman_active": true, "kinetic_energy": "O 40%, Si 35%"}, {"frequency_cm-1": 325, "symmetry": "A1 (∥ c)", "relative_intensity": 0, "raman_active": true, "kinetic_energy": "Si 35%, N 24%, Al 23%"}, {"frequency_cm-1": 328, "symmetry": "B2 (∥ b)", "relative_intensity": 3, "raman_active": true, "kinetic_energy": "N 44%, O 29%, Al 16%"}, {"frequency_cm-1": 329, "symmetry": "A2", "relative_intensity": null, "raman_active": true, "kinetic_energy": "O 37%, Al 31%, Si 24%"}, {"frequency_cm-1": 343, "symmetry": "A2", "relative_intensity": null, "raman_active": true, "kinetic_energy": "O 44%, Si 42%"}, {"frequency_cm-1": 343, "symmetry": "B1 (∥ a)", "relative_intensity": 2, "raman_active": true, "kinetic_energy": "O 34%, Si 33%, Al 25%"}, {"frequency_cm-1": 345, "symmetry": "B1 (∥ a)", "relative_intensity": 10, "raman_active": true, "kinetic_energy": "Si 43%, N 34%, O 20%"}, {"frequency_cm-1": 355, "symmetry": "B2 (∥ b)", "relative_intensity": 6, "raman_active": true, "kinetic_energy": "Al 39%, O 34%, N 20%"}, {"frequency_cm-1": 356, "symmetry": "A1 (∥ c)", "relative_intensity": 0, "raman_active": true, "kinetic_energy": "O 51%, Al 27%, N 18%"}, {"frequency_cm-1": 394, "symmetry": "B1 (∥ a)", "relative_intensity": 0, "raman_active": true, "kinetic_energy": "Si 43%, O 40%"}, {"frequency_cm-1": 401, "symmetry": "A2", "relative_intensity": null, "raman_active": true, "kinetic_energy": "N 41%, Si 28%, O 20%"}, {"frequency_cm-1": 403, "symmetry": "B2 (∥ b)", "relative_intensity": 5, "raman_active": true, "kinetic_energy": "Al 43%, N 37%"}, {"frequency_cm-1": 419, "symmetry": "B1 (∥ a)", "relative_intensity": 2, "raman_active": true, "kinetic_energy": "N 38%, O 26%, Al 21%"}, {"frequency_cm-1": 440, "symmetry": "B2 (∥ b)", "relative_intensity": 8, "raman_active": true, "kinetic_energy": "N 55%, Si 23%"}, {"frequency_cm-1": 441, "symmetry": "A1 (∥ c)", "relative_intensity": 2, "raman_active": true, "kinetic_energy": "N 54%, O 21%, Al 17%"}, {"frequency_cm-1": 448, "symmetry": "B2 (∥ b)", "relative_intensity": 0, "raman_active": true, "kinetic_energy": "Si 38%, N 35%"}, {"frequency_cm-1": 453, "symmetry": "A2", "relative_intensity": null, "raman_active": true, "kinetic_energy": "Si 54%, O 16%, N 15%"}, {"frequency_cm-1": 469, "symmetry": "A1 (∥ c)", "relative_intensity": 25, "raman_active": true, "kinetic_energy": "N 49%, O 25%"}, {"frequency_cm-1": 528, "symmetry": "A1 (∥ c)", "relative_intensity": 4, "raman_active": true, "kinetic_energy": "O 48%, N 33%"}, {"frequency_cm-1": 531, "symmetry": "B2 (∥ b)", "relative_intensity": 1, "raman_active": true, "kinetic_energy": "Si 29%, O 29%, Al 24%"}, {"frequency_cm-1": 559, "symmetry": "B2 (∥ b)", "relative_intensity": 3, "raman_active": true, "kinetic_energy": "O 54%, N 34%"}, {"frequency_cm-1": 576, "symmetry": "A1 (∥ c)", "relative_intensity": 0, "raman_active": true, "kinetic_energy": "O 30%, Si 24%, N 23%"}, {"frequency_cm-1": 581, "symmetry": "B2 (∥ b)", "relative_intensity": 2, "raman_active": true, "kinetic_energy": "Si 30%, N 29%, O 22%"}, {"frequency_cm-1": 586, "symmetry": "A2", "relative_intensity": null, "raman_active": true, "kinetic_energy": "Si 47%, Al 29%, N 15%"}, {"frequency_cm-1": 622, "symmetry": "B2 (∥ b)", "relative_intensity": 1, "raman_active": true, "kinetic_energy": "Si 62%, Al 16%"}, {"frequency_cm-1": 632, "symmetry": "A1 (∥ c)", "relative_intensity": 3, "raman_active": true, "kinetic_energy": "Al 57%, Si 18%, O 16%"}, {"frequency_cm-1": 642, "symmetry": "B1 (∥ a)", "relative_intensity": 26, "raman_active": true, "kinetic_energy": "Al 46%, O 30%, Si 21%"}, {"frequency_cm-1": 644, "symmetry": "A1 (∥ c)", "relative_intensity": 0, "raman_active": true, "kinetic_energy": "Al 37%, Si 33%, O 17%"}, {"frequency_cm-1": 648, "symmetry": "B1 (∥ a)", "relative_intensity": 0, "raman_active": true, "kinetic_energy": "Si 53%, Al 32%"}, {"frequency_cm-1": 648, "symmetry": "A2", "relative_intensity": null, "raman_active": true, "kinetic_energy": "Al 45%, O 29%, Si 22%"}, {"frequency_cm-1": 685, "symmetry": "A1 (∥ c)", "relative_intensity": 4, "raman_active": true, "kinetic_energy": "Si 48%, Al 27%"}, {"frequency_cm-1": 690, "symmetry": "B2 (∥ b)", "relative_intensity": 1, "raman_active": true, "kinetic_energy": "Al 59%, O 20%, Si 19%"}, {"frequency_cm-1": 723, "symmetry": "B2 (∥ b)", "relative_intensity": 5, "raman_active": true, "kinetic_energy": "Si 50%, Al 20%, N 15%"}, {"frequency_cm-1": 733, "symmetry": "A1 (∥ c)", "relative_intensity": 2, "raman_active": true, "kinetic_energy": "Si 80%"}, {"frequency_cm-1": 819, "symmetry": "A2", "relative_intensity": null, "raman_active": true, "kinetic_energy": "N 73%, Si 19%", "motion": "stretches Si–N"}, {"frequency_cm-1": 822, "symmetry": "B1 (∥ a)", "relative_intensity": 0, "raman_active": true, "kinetic_energy": "N 63%, Si 18%", "motion": "stretches Si–N"}, {"frequency_cm-1": 834, "symmetry": "A2", "relative_intensity": null, "raman_active": true, "kinetic_energy": "O 57%, N 21%, Si 16%", "motion": "stretches Si–O"}, {"frequency_cm-1": 846, "symmetry": "B1 (∥ a)", "relative_intensity": 10, "raman_active": true, "kinetic_energy": "O 59%, Si 25%", "motion": "stretches Si–O"}, {"frequency_cm-1": 851, "symmetry": "B1 (∥ a)", "relative_intensity": 100, "raman_active": true, "kinetic_energy": "N 72%, Si 24%", "motion": "stretches Si–N"}, {"frequency_cm-1": 851, "symmetry": "B2 (∥ b)", "relative_intensity": 95, "raman_active": true, "kinetic_energy": "O 45%, Si 27%, N 24%", "motion": "stretches Si–O and Si–N"}, {"frequency_cm-1": 859, "symmetry": "A1 (∥ c)", "relative_intensity": 3, "raman_active": true, "kinetic_energy": "O 40%, N 31%, Si 24%"}, {"frequency_cm-1": 868, "symmetry": "A2", "relative_intensity": null, "raman_active": true, "kinetic_energy": "N 55%, Si 27%, O 16%", "motion": "stretches Si–N"}, {"frequency_cm-1": 878, "symmetry": "A1 (∥ c)", "relative_intensity": 56, "raman_active": true, "kinetic_energy": "N 63%, Si 25%", "motion": "stretches Si–N"}, {"frequency_cm-1": 886, "symmetry": "A1 (∥ c)", "relative_intensity": 29, "raman_active": true, "kinetic_energy": "N 57%, O 24%, Si 16%", "motion": "stretches Si–N"}, {"frequency_cm-1": 900, "symmetry": "B2 (∥ b)", "relative_intensity": 8, "raman_active": true, "kinetic_energy": "N 80%", "motion": "stretches Si–N"}, {"frequency_cm-1": 924, "symmetry": "B1 (∥ a)", "relative_intensity": 0, "raman_active": true, "kinetic_energy": "N 75%, Si 24%", "motion": "stretches Si–N"}, {"frequency_cm-1": 925, "symmetry": "B2 (∥ b)", "relative_intensity": 0, "raman_active": true, "kinetic_energy": "N 61%, O 19%"}, {"frequency_cm-1": 929, "symmetry": "A1 (∥ c)", "relative_intensity": 37, "raman_active": true, "kinetic_energy": "N 72%"}, {"frequency_cm-1": 931, "symmetry": "A2", "relative_intensity": null, "raman_active": true, "kinetic_energy": "N 80%, Si 19%", "motion": "stretches Si–N"}, {"frequency_cm-1": 949, "symmetry": "B2 (∥ b)", "relative_intensity": 0, "raman_active": true, "kinetic_energy": "O 54%, N 21%, Al 16%"}, {"frequency_cm-1": 962, "symmetry": "A1 (∥ c)", "relative_intensity": 15, "raman_active": true, "kinetic_energy": "O 61%, N 17%, Al 15%"}, {"frequency_cm-1": 969, "symmetry": "B1 (∥ a)", "relative_intensity": 40, "raman_active": true, "kinetic_energy": "N 87%", "motion": "stretches Si–N"}, {"frequency_cm-1": 977, "symmetry": "A2", "relative_intensity": null, "raman_active": true, "kinetic_energy": "N 81%, Si 18%", "motion": "stretches Si–N"}, {"frequency_cm-1": 978, "symmetry": "A1 (∥ c)", "relative_intensity": 10, "raman_active": true, "kinetic_energy": "N 78%", "motion": "stretches Si–N"}, {"frequency_cm-1": 978, "symmetry": "B2 (∥ b)", "relative_intensity": 17, "raman_active": true, "kinetic_energy": "O 58%, N 26%"}, {"frequency_cm-1": 1023, "symmetry": "A1 (∥ c)", "relative_intensity": 2, "raman_active": true, "kinetic_energy": "O 75%, Si 18%", "motion": "stretches Si–O"}, {"frequency_cm-1": 1027, "symmetry": "B2 (∥ b)", "relative_intensity": 1, "raman_active": true, "kinetic_energy": "N 43%, O 32%, Si 20%", "motion": "stretches Si–N"}, {"frequency_cm-1": 1074, "symmetry": "B2 (∥ b)", "relative_intensity": 0, "raman_active": true, "kinetic_energy": "N 57%, Si 23%, O 16%", "motion": "stretches Si–N"}]}}, "structure": {"cell": {"a": 5.729, "b": 13.524, "c": 9.508}, "sites": [["Ba", "4a", 0, 0.0165, 0], ["Al", "4a", 0, 0.2873, 0.0377], ["Al", "4a", 0, 0.4736, 0.2541], ["Si", "4a", 0, 0.298, 0.4853], ["Si", "8b", 0.2445, 0.3265, 0.7606], ["O", "4a", 0, 0.4068, 0.4104], ["O", "4a", 0, 0.4068, 0.1016], ["O", "8b", 0.2494, 0.0502, 0.2592], ["N", "4a", 0, 0.2081, 0.35], ["N", "4a", 0, 0.2874, 0.8446], ["N", "8b", 0.246, 0.2893, 0.5881]], "relaxed_in": "r²SCAN", "starting_structure": "a calculated one from the Open Quantum Materials Database"}, "ground_state": {"method": "r²SCAN", "program": "dft", "energy_above_hull_meV_per_atom": 0, "magnetic_order": "none"}, "notes_on_the_results": {"notes": ["The second strongest line, at 851 cm⁻¹, is 95% as strong as the strongest, so a small error could make them change places. No line or strength counts as a value, since the structure is unstable.", "The Born charges, as means over directions and each element's atoms, are 2.74 for Ba, 2.63 for Al, 3.08 for Si, −1.96 for O and −2.35 for N. A line's dipole needn't follow from the mean Born charges, since their principal values run from 2.13 to 3.27 for Ba, from 2.53 to 3.62 for Si, from −2.89 to −1.43 for O and from −3.05 to −1.31 for N.", "An imaginary frequency means that in r²SCAN the crystal would distort along that vibration. Moving the atoms along the vibration at 33i cm⁻¹ would lower the space group to P2_1."]}, "run_times": {"this_property": ["r²SCAN DFPT Γ-point phonons, permittivity and Born charges with their ground state (28 atoms, 32 k-points, further k-points of its own for the field's response): 57 s on 16 vCPUs (AMD EPYC)."]}}